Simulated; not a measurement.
{"formula": "LaZn4", "space_group": "Cmcm", "property": "Bader charges", "method": {"name": "r²SCAN, with Bader's analysis of the density", "program": "our DFT code", "known_error": "In our tests on over 100 crystals, our DFT code's and VASP's mean charges of an element differed by 0.01 e in the median, and by about 0.3 e at most, in perchlorates, where our DFT code's match a calculation with all the electrons."}, "notes": ["Sites are numbered by element in the order of the structure's list, and are given only where an element's atoms differ by 0.05 e or more.", "A Bader charge is not an oxidation state: in a salt it's usually smaller, and in an alloy it also counts how the atoms share the space.", "Our own script averages the atoms' charges, and gives any maximum of the density on a bond between two like atoms of a non-metal or metalloid to those atoms.", "Electrons between the atoms, as in an electride, count as an atom's unless the density has a maximum there."], "structure": {"cell": {"a": 6.264, "b": 10.225, "c": 6.041}, "sites": [["La", "4c", 0, 0.2322, 0.25], ["Zn", "4c", 0, 0.649, 0.25], ["Zn", "4c", 0, 0.8923, 0.25], ["Zn", "8e", 0.2844, 0, 0]], "relaxed_in": "r²SCAN", "starting_structure": "a measured one from the Crystallography Open Database"}, "values": {"mean_charges_e": {"La": 1.5, "Zn": -0.38}, "charges_of_unlike_sites_e": {"Zn1": -0.53, "Zn2": -0.38, "Zn3": -0.3}, "mean_basin_volumes_Å3": {"La": 23.1, "Zn": 18.4}}, "ground_state": {"method": "r²SCAN", "program": "our DFT code", "energy_above_hull_meV_per_atom": 0, "magnetic_order": "none"}, "run_times": {"this_property": ["Our DFT code, r²SCAN single point with Bader charges (10 atoms, 504 k-points): 45 s on 4 vCPUs (AMD EPYC)."]}}